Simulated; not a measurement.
{"formula": "Zr3Sn", "space_group": "Pm-3m", "property": "Bader charges", "method": {"name": "r²SCAN, with Bader's analysis of the density", "program": "our DFT code", "known_error": "In our tests on over 100 crystals, our DFT code's and VASP's mean charges of an element differed by 0.01 e in the median, and by about 0.3 e at most, in perchlorates, where our DFT code's match a calculation with all the electrons."}, "notes": ["A Bader charge is not an oxidation state: in a salt it's usually smaller, and in an alloy it also counts how the atoms share the space.", "Our own script averages the atoms' charges, and gives any maximum of the density on a bond between two like atoms of a non-metal or metalloid to those atoms.", "Electrons between the atoms, as in an electride, count as an atom's unless the density has a maximum there.", "The values leave out spin–orbit coupling."], "caution": "The crystal's structure or ground state is in some doubt; see the notes after the results.", "values": {"mean_charges_e": {"Zr": 0.57, "Sn": -1.7}, "mean_basin_volumes_Å3": {"Zr": 19.6, "Sn": 30.5}}, "structure": {"cell": {"a": 4.468}, "sites": [["Zr", "3c", 0, 0.5, 0.5], ["Sn", "1a", 0, 0, 0]], "relaxed_in": "r²SCAN", "starting_structure": "a calculated one from the Alexandria database"}, "ground_state": {"method": "r²SCAN", "program": "our DFT code", "energy_above_hull_meV_per_atom": 30, "magnetic_order": "none"}, "notes_on_the_results": {"notes": ["The remaining notes are on the crystal's structure and ground state.", "Another structure of this formula, one from the Materials Project in space group Pm-3n, lies 6 meV per atom below the crystal."]}, "run_times": {"this_property": ["Our DFT code, r²SCAN single point with Bader charges (4 atoms, 2,916 k-points): 9 s on 4 vCPUs (AMD EPYC)."]}}